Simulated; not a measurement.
{"formula": "KBO2", "space_group": "R-3c", "property": "Seebeck coefficient against doping and temperature", "of": {"carriers": "holes"}, "method": {"name": "Boltzmann equation at a constant relaxation time, on r²SCAN's bands with spin–orbit coupling", "program": "The DFT code and BoltzTraP2 26.3.1", "known_error": "In our only tests with gaps over 1 eV in r²SCAN, on three oxides and TiCoSb, whose gaps reach 2.2 eV, it fell short of all 14 measured coefficients, typically by a third."}, "notes": ["BoltzTraP2 interpolated the bands from 55 k-points that symmetry leaves distinct, and misses further points near the edges by about 1 meV.", "Each mass is that of one parabolic band with as many holes and the same conductivity or Seebeck coefficient.", "The values without an axis are for grains of all orientations side by side.", "While one sign of carrier conducts, the coefficient depends on how the relaxation time changes with energy, and not on its length. The second set of values has scattering in proportion to the density of states, which in doped crystals missed measurements by more, nearly always falling short, and sometimes had the wrong sign.", "The highest power factor is sought among the dopings of 10¹⁷ to 10²¹ per cm³ that give the coefficient the carriers' own sign, and leave the Fermi level within 0.5 eV of the gap.", "Doping only moves the Fermi level in the static crystal's bands, which is crude at 10²¹ per cm³. Phonon drag and polarons are left out, and whether the crystal can be so doped or so heated isn't calculated.", "The remaining notes are on the crystal's structure and ground state.", "The gap in r²SCAN is typically 20 to 30% too narrow, by our tests."], "structure": {"cell": {"a": 12.755, "c": 7.241}, "sites": [["K", "18e", 0.4391, 0, 0.25], ["B", "18e", 0.1132, 0, 0.25], ["O", "18e", 0.2163, 0, 0.25], ["O", "18e", 0.8917, 0, 0.25]], "relaxed_in": "r²SCAN", "starting_structure": "a measured one from the Crystallography Open Database"}, "values": {"net_doping_per_cm3": [1e+18, 1e+19, 1e+20, 1e+21], "seebeck_coefficient_microvolt_per_K": {"300 K": [655, 457, 263, 94], "600 K": [747, 548, 351, 160], "900 K": [781, 582, 384, 186]}, "seebeck_coefficient_with_scattering_by_density_of_states_microvolt_per_K": {"300 K": [585, 388, 195, 24], "600 K": [689, 491, 294, 105], "900 K": [740, 541, 343, 148]}, "seebeck_coefficient_by_axis_microvolt_per_K": {"a": {"300 K": [656, 458, 264, 93], "600 K": [745, 547, 349, 158], "900 K": [779, 581, 382, 184]}, "c": {"300 K": [646, 448, 256, 112], "600 K": [766, 568, 371, 187], "900 K": [802, 603, 405, 208]}}, "conductivity_over_relaxation_time_1e18_per_ohm_m_s": {"300 K": [0.0076, 0.075, 0.72, 4.9], "600 K": [0.0036, 0.036, 0.35, 2.8], "900 K": [0.0023, 0.023, 0.23, 2.0]}, "conductivity_over_relaxation_time_by_axis_1e18_per_ohm_m_s": {"a": {"300 K": [0.011, 0.1, 1.0, 6.8], "600 K": [0.005, 0.05, 0.49, 3.9], "900 K": [0.0032, 0.032, 0.31, 2.7]}, "c": {"300 K": [0.0016, 0.016, 0.15, 0.96], "600 K": [0.00082, 0.0082, 0.08, 0.68], "900 K": [0.00058, 0.0058, 0.057, 0.52]}}, "fermi_level_below_the_valence_band_top_eV": {"300 K": [-0.14, -0.08, -0.01, 0.07], "600 K": [-0.35, -0.23, -0.11, 0.02], "900 K": [-0.58, -0.4, -0.22, -0.04]}, "conductivity_mass_in_electron_masses": {"300 K": [3.7, 3.7, 3.9, 5.8], "600 K": [7.8, 7.8, 8.0, 9.9], "900 K": [12, 12, 12, 14]}, "seebeck_mass_in_electron_masses": {"300 K": [3.5, 3.5, 3.5, 3.3], "600 K": [3.6, 3.6, 3.5, 3.4], "900 K": [3.1, 3.1, 3.1, 2.8]}, "highest_power_factor_over_relaxation_time_1e10_W_per_m_K2_s": {"300 K": 6.2, "600 K": 7.6, "900 K": 6.9}, "doping_at_that_power_factor_per_cm3": {"300 K": 3e+20, "600 K": 7e+20, "900 K": 9e+20}, "seebeck_coefficient_at_that_power_factor_microvolt_per_K": {"300 K": 173, "600 K": 191, "900 K": 199}, "gap_of_these_bands_eV": 4.8}, "ground_state": {"method": "r²SCAN", "program": "dft", "energy_above_hull_meV_per_atom": 0, "magnetic_order": "none"}, "notes_on_the_results": {"notes": ["The bands have a gap of 4.80 eV, against a gap of 4.80 eV without spin–orbit coupling.", "Within 0.3 eV of their top, the valence bands have maxima at Γ (one valley) and at a point near k = (0.27, 0.27, 0) (one valley, 0.15 eV lower). Here k is in the reciprocal axes of the conventional cell. Valleys with a barrier of under 15 meV between them count as one."]}, "run_times": {"this_property": ["r²SCAN+SOC single point with band energies, 3 runs (24 atoms, 28 k-points): from 15 s (bands at 19 k-points) to 25 s (bands at 46 k-points) on 16 vCPUs (AMD EPYC), summing to 57 s.", "BoltzTraP2, band interpolation and Boltzmann transport (24 atoms, 12 bands, 55 irreducible k-points): 5 s on 4 vCPUs (Intel Xeon).", "BoltzTraP2, band interpolation and search for valleys (24 atoms, 12 bands, 55 irreducible k-points): 3 s on 4 vCPUs (Intel Xeon).", "Together these used 16 vCPU-minutes."]}}